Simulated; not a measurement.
{"formula": "Pb3BrCl5", "space_group": "C2/m", "property": "Bader charges", "method": {"name": "r²SCAN+rVV10, with Bader's analysis of the density", "program": "our DFT code", "known_error": "In our tests on over 100 crystals, our DFT code's and VASP's mean charges of an element differed by 0.01 e in the median, and by about 0.3 e at most, in perchlorates, where our DFT code's match a calculation with all the electrons."}, "notes": ["A Bader charge is not an oxidation state: in a salt it's usually smaller, and in an alloy it also counts how the atoms share the space.", "Our own script averages the atoms' charges, and gives any maximum of the density on a bond between two like atoms of a non-metal or metalloid to those atoms.", "The values leave out spin–orbit coupling.", "The remaining notes are on the crystal's structure and ground state.", "Without spin–orbit coupling, the gap in r²SCAN+rVV10 of a halide of Tl or Pb is typically about 10% too narrow.", "With spin–orbit coupling a gap in r²SCAN+rVV10 is usually too narrow, so it needn't be nearer the real one than the gap without."], "values": {"mean_charges_e": {"Pb": 1.34, "Br": -0.61, "Cl": -0.68}, "mean_basin_volumes_Å3": {"Pb": 24.9, "Br": 41.4, "Cl": 35.7}}, "structure": {"cell": {"a": 13.075, "b": 9.422, "c": 10.586, "beta": 112.15}, "sites": [["Pb", "2a", 0, 0, 0], ["Pb", "2c", 0, 0, 0.5], ["Pb", "4i", 0.3304, 0, 0.8294], ["Pb", "4i", 0.3483, 0, 0.3197], ["Br", "4i", 0.116, 0, 0.306], ["Cl", "4g", 0, 0.3055, 0], ["Cl", "4i", 0.2284, 0, 0.0232], ["Cl", "4i", 0.4136, 0, 0.6095], ["Cl", "8j", 0.1586, 0.1965, 0.6786]], "relaxed_in": "r²SCAN+rVV10", "starting_structure": "a calculated one from the Alexandria database"}, "ground_state": {"method": "r²SCAN+rVV10", "program": "our DFT code", "energy_above_hull_meV_per_atom": 88, "magnetic_order": "none"}, "notes_on_the_results": {"notes": ["The basins leave out 3% of the cell, where the density is under 0.001 electrons per bohr³."]}, "run_times": {"this_property": ["Our DFT code, r²SCAN+rVV10 single point with Bader charges (18 atoms, 75 k-points): 25 s on 16 vCPUs (Intel Xeon)."]}}